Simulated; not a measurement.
{"material": "amorphous SiO₂/largely crystalline HfO₂ with an oxide layer of 75% Tc and 25% Na", "family": "dipole layers between amorphous silica and largely crystalline hafnia", "design": {"dopant": "Na", "codopant": "Tc", "share": 75}, "added_cations_1e14_per_cm2": {"Na": 1.81, "Tc": 5.44}, "method": "Learned potentials made this structure. NEP89 quenched the two films, and PET-MAD relaxed them, and then, with every mass set to 25 u, melted the middle of the stack at 5000 K, held it at 3200 K for 4.5 ps, cooled it to 1400 K in 9 ps and then to 100 K, and relaxed it. r²SCAN at 500 eV (PAW, Γ point, dipole correction) then relaxed it for up to 12 steps, towards 0.12 eV/Å. Atoms tagged 0 stayed where the potentials put them, and those tagged 2 moved as one body. The undoped stacks' and crystalline oxides' values were calculated beforehand in the DFT code, with the same PAW files. A threshold shift is the vacuum step of a blank, which is the same stack with a layer of HfO₂, less this stack's. In trials with Tc alone, no chain of bonds joined the silica to the hafnia in 8 of 11 cells. The shift of such a cell is that of two separate faces with the oxide between them, and not of a bonded gate stack.", "check_against_measurements": "This method missed its check: for six elements, differences between mean shifts were 0.32 V off, where 0.25 was allowed and predicting no change gives 0.44. That supports a large change's direction, and not its size. The other quantities are unchecked. No measured shift was compared for Na. No measured shift was compared for Tc.", "limits": "There is no silicon channel, gate metal or fixed charge, and the layer was put at the interface by hand. The potentials have no explicit long-range electrostatics. PET-MAD's energies favour large dipoles more than r²SCAN's do, so it probably exaggerates differences between layers. The slab's free faces can set its gap. The melt's height is fixed by an assumed volume for each oxide, which the added thickness mostly repeats.", "note": "This is one small glass. Its step scatters from glass to glass by 0.6 to 1.2 V, depending on the layer, so only the mean of many is a prediction. A state's shares are as the DFT code divides it among the atoms, and another division would give other shares.", "zero_of_the_shifts": "The blank only adds HfO₂ to HfO₂, which should shift nothing, yet its vacuum step lies 0.26 ± 0.05 V from that of the stack with no layer, for an unknown cause. So the zero of these shifts is unsure by about that much, and those from the blank were mostly more negative than the measured ones.", "r2SCAN": {"vacuum_step_hafnia_less_silica_eV": -0.157, "slab_gap_eV": 1.873, "highest_filled_state_shares": {"Si": 0.0, "O": 0.95, "Hf": 0.05, "Tc": 0.0, "Na": 0.0}, "lowest_empty_state_shares": {"Si": 0.0, "O": 0.49, "Hf": 0.02, "Tc": 0.49, "Na": 0.0}, "threshold_shift_V": -1.235, "largest_force_left_eV_per_angstrom": 0.333, "dopants": {"Na": {"effective_coordination_number": 3.64, "oxygen_bond_angstrom": 2.383, "share_of_its_oxygens_on_Si": 0.0, "share_of_its_oxygens_on_Hf": 0.29}, "Tc": {"effective_coordination_number": 3.93, "oxygen_bond_angstrom": 1.712, "share_of_its_oxygens_on_Si": 0.0, "share_of_its_oxygens_on_Hf": 0.38}}, "Si_O_Si_bridges": 48, "oxygens_on_one_Si": 0, "O_O_bonds": 0}, "structure_from_the_learned_potentials": {"cell_angstrom": [10.5, 10.5, 31.0], "elements": "Si O O O O O O O O O Si Si O Si O O O O O Si O O Si Si Si O O Si O O O O O Si Si Si Si O O O Si O Si O O Si O Si O O O O O O O Si Si O O Si O Si Si O O Si O O O O O Si Hf Hf O Hf Hf O O O Hf O Hf O O O O O O O O O O O Hf Hf O O O O O O O O O O O Hf O O O Hf O Hf Hf O Hf O O Hf O Hf Hf O O Hf O O Hf O O Hf Hf O Hf O O O Hf O Hf O O Hf O O O Tc O O Tc O O O O O O O O O Na Tc O O O Tc Na Tc O O O O Tc O", "tags": "010010000000111110100001100110100011110101010110101010110010011000011110111212122212222222211122112221121221121212111212122211122111212111121221111111111111111111111111111111", "positions_angstrom": [[1.001, 0.464, 6.103], [0.791, 9.3, 9.859], [0.733, 9.462, 5.476], [10.414, 1.648, 5.762], [2.744, 8.977, 11.734], [9.079, 9.995, 8.44], [3.467, 5.588, 7.315], [7.79, 6.24, 5.115], [2.524, 7.428, 5.49], [0.857, 7.606, 7.428], [3.625, 1.691, 6.567], [9.263, 5.832, 5.698], [9.12, 1.873, 12.158], [4.21, 9.564, 11.455], [6.253, 2.074, 12.156], [7.669, 4.092, 12.067], [7.338, 6.651, 11.472], [1.061, 4.887, 7.665], [0.606, 0.043, 12.129], [0.24, 6.236, 8.058], [2.949, 3.075, 7.053], [9.174, 3.035, 7.795], [0.988, 7.881, 5.826], [8.184, 5.313, 11.161], [2.324, 3.75, 11.104], [4.939, 6.402, 5.167], [7.831, 2.153, 5.737], [0.061, 1.46, 11.484], [0.304, 6.39, 9.648], [4.55, 7.909, 7.247], [4.86, 1.851, 9.96], [6.599, 3.22, 7.795], [0.977, 0.293, 7.709], [2.572, 4.368, 7.928], [7.707, 2.536, 11.628], [0.051, 10.428, 8.958], [0.533, 6.232, 11.234], [7.435, 9.018, 10.296], [10.41, 6.859, 5.105], [5.359, 8.479, 11.875], [3.802, 6.824, 6.282], [7.765, 2.352, 10.014], [9.294, 2.764, 6.171], [8.11, 4.824, 9.586], [5.089, 1.95, 5.899], [6.443, 7.835, 10.838], [2.647, 3.956, 9.514], [7.906, 3.385, 8.772], [1.141, 2.695, 11.574], [3.947, 0.714, 7.8], [4.219, 0.529, 12.179], [9.305, 6.053, 7.322], [10.376, 1.228, 9.901], [6.349, 5.993, 7.277], [1.781, 5.228, 11.608], [4.75, 1.955, 11.575], [7.565, 9.588, 8.771], [6.233, 4.165, 5.34], [0.601, 7.704, 11.911], [6.339, 5.727, 5.67], [6.504, 0.295, 8.545], [4.969, 0.549, 9.008], [1.167, 9.156, 11.431], [2.498, 0.951, 5.655], [7.126, 8.416, 7.752], [6.422, 2.822, 6.208], [9.533, 4.225, 5.445], [9.691, 5.507, 11.768], [5.669, 7.175, 9.569], [3.687, 3.182, 11.833], [4.444, 9.781, 9.866], [5.906, 7.376, 7.982], [3.193, 7.72, 19.037], [8.881, 8.344, 21.779], [5.498, 8.375, 15.112], [8.823, 7.034, 25.466], [8.182, 1.472, 19.424], [1.819, 8.288, 23.882], [1.878, 1.091, 21.087], [1.822, 0.314, 24.076], [3.572, 9.7, 24.365], [5.321, 8.288, 23.884], [5.909, 9.697, 18.192], [0.075, 5.884, 25.89], [3.571, 3.078, 25.837], [8.822, 5.562, 24.08], [0.072, 8.324, 25.838], [5.32, 3.038, 23.88], [7.068, 3.076, 25.836], [7.071, 8.327, 25.841], [3.573, 0.637, 25.89], [6.862, 0.059, 13.668], [3.507, 4.329, 22.304], [9.085, 0.875, 15.067], [3.572, 4.449, 24.365], [0.072, 9.699, 24.368], [6.688, 4.979, 17.53], [2.102, 7.574, 20.891], [0.072, 3.076, 25.835], [7.071, 0.637, 25.895], [1.822, 3.039, 23.88], [5.517, 4.864, 20.11], [9.913, 8.852, 19.895], [3.572, 5.887, 25.893], [4.823, 7.476, 20.147], [8.821, 8.289, 23.884], [5.324, 0.313, 24.076], [1.808, 9.608, 21.464], [0.181, 4.162, 22.305], [5.321, 5.563, 24.077], [6.383, 3.277, 15.289], [7.071, 9.699, 24.37], [1.7, 4.605, 20.438], [1.823, 7.034, 25.464], [5.464, 8.749, 21.563], [10.471, 9.596, 22.265], [5.406, 3.556, 21.509], [8.821, 0.312, 24.081], [3.913, 2.448, 20.629], [5.322, 1.784, 25.464], [8.59, 8.685, 14.581], [8.822, 1.785, 25.465], [5.321, 7.034, 25.466], [7.07, 5.888, 25.89], [3.651, 9.518, 22.257], [1.337, 5.989, 21.77], [4.195, 8.651, 17.641], [0.072, 0.637, 25.891], [1.823, 1.786, 25.464], [4.739, 0.782, 17.868], [5.115, 10.144, 20.14], [2.039, 3.04, 21.61], [7.07, 4.45, 24.365], [10.055, 6.737, 21.768], [0.073, 4.45, 24.365], [8.377, 4.804, 20.019], [7.185, 9.543, 22.27], [6.92, 10.18, 16.467], [6.922, 6.027, 19.482], [1.824, 5.564, 24.074], [3.575, 0.864, 19.46], [3.568, 8.328, 25.836], [8.821, 3.038, 23.882], [8.776, 3.653, 21.558], [7.286, 7.459, 20.849], [8.956, 6.721, 18.314], [8.922, 4.068, 16.008], [7.883, 10.174, 14.95], [7.459, 2.349, 17.703], [1.38, 10.372, 16.39], [5.94, 7.013, 16.033], [9.547, 9.106, 17.114], [3.319, 3.574, 16.52], [9.881, 1.268, 17.907], [1.749, 5.625, 15.493], [7.209, 6.276, 15.203], [0.963, 4.282, 17.706], [2.104, 1.777, 18.176], [3.178, 5.902, 18.127], [4.625, 5.964, 15.924], [3.697, 9.93, 15.849], [2.336, 4.879, 16.929], [7.602, 10.15, 19.228], [7.061, 4.425, 22.341], [6.507, 7.53, 17.716], [0.866, 1.366, 17.018], [0.051, 4.362, 14.38], [10.007, 8.059, 18.336], [6.969, 2.379, 20.74], [2.425, 9.65, 19.507], [0.821, 2.454, 15.716], [1.134, 7.54, 18.057], [7.37, 3.688, 16.576], [9.591, 2.09, 20.637]]}, "structure_after_r2SCAN": {"cell_angstrom": [10.5, 10.5, 31.0], "elements": "Si O O O O O O O O O Si Si O Si O O O O O Si O O Si Si Si O O Si O O O O O Si Si Si Si O O O Si O Si O O Si O Si O O O O O O O Si Si O O Si O Si Si O O Si O O O O O Si Hf Hf O Hf Hf O O O Hf O Hf O O O O O O O O O O O Hf Hf O O O O O O O O O O O Hf O O O Hf O Hf Hf O Hf O O Hf O Hf Hf O O Hf O O Hf O O Hf Hf O Hf O O O Hf O Hf O O Hf O O O Tc O O Tc O O O O O O O O O Na Tc O O O Tc Na Tc O O O O Tc O", "tags": "010010000000111110100001100110100011110101010110101010110010011000011110111212122212222222211122112221121221121212111212122211122111212111121221111111111111111111111111111111", "positions_angstrom": [[1.001, 0.464, 6.103], [0.773, 9.279, 9.848], [0.733, 9.462, 5.476], [10.414, 1.648, 5.762], [2.735, 8.964, 11.684], [9.079, 9.995, 8.44], [3.467, 5.588, 7.315], [7.79, 6.24, 5.115], [2.524, 7.428, 5.49], [0.857, 7.606, 7.428], [3.625, 1.691, 6.567], [9.263, 5.832, 5.698], [9.158, 1.894, 12.136], [4.2, 9.545, 11.43], [6.29, 1.977, 12.173], [7.604, 4.078, 12.03], [7.331, 6.644, 11.476], [1.061, 4.887, 7.665], [0.592, 0.009, 12.107], [0.24, 6.236, 8.058], [2.949, 3.075, 7.053], [9.174, 3.035, 7.795], [0.988, 7.881, 5.826], [8.16, 5.296, 11.147], [2.357, 3.725, 11.092], [4.939, 6.402, 5.167], [7.831, 2.153, 5.737], [0.085, 1.444, 11.48], [0.343, 6.386, 9.637], [4.55, 7.909, 7.247], [4.866, 1.84, 9.971], [6.599, 3.22, 7.795], [0.977, 0.293, 7.709], [2.572, 4.368, 7.928], [7.722, 2.518, 11.635], [0.052, 10.422, 8.96], [0.528, 6.188, 11.228], [7.43, 9.014, 10.292], [10.41, 6.859, 5.105], [5.346, 8.471, 11.87], [3.802, 6.824, 6.282], [7.774, 2.344, 10.011], [9.294, 2.764, 6.171], [8.076, 4.829, 9.562], [5.089, 1.95, 5.899], [6.444, 7.829, 10.844], [2.667, 3.937, 9.506], [7.906, 3.385, 8.772], [1.204, 2.649, 11.602], [3.947, 0.714, 7.8], [4.228, 0.5, 12.171], [9.305, 6.053, 7.322], [10.415, 1.236, 9.889], [6.349, 5.993, 7.277], [1.782, 5.181, 11.609], [4.78, 1.926, 11.589], [7.565, 9.588, 8.771], [6.233, 4.165, 5.34], [0.623, 7.658, 11.889], [6.339, 5.727, 5.67], [6.504, 0.295, 8.545], [4.972, 0.546, 9.008], [1.152, 9.119, 11.419], [2.498, 0.951, 5.655], [7.126, 8.416, 7.752], [6.422, 2.822, 6.208], [9.533, 4.225, 5.445], [9.677, 5.46, 11.684], [5.671, 7.175, 9.566], [3.722, 3.17, 11.836], [4.448, 9.77, 9.848], [5.906, 7.376, 7.982], [4.445, 6.894, 18.519], [10.162, 7.466, 21.387], [6.79, 7.668, 14.641], [10.052, 6.209, 25.054], [9.361, 0.619, 19.066], [3.048, 7.464, 23.47], [3.135, 0.168, 20.709], [3.051, -0.511, 23.664], [4.801, 8.876, 23.953], [6.551, 7.464, 23.472], [7.065, 8.79, 17.934], [1.304, 5.06, 25.478], [4.801, 2.253, 25.425], [10.051, 4.737, 23.668], [1.301, 7.499, 25.426], [6.549, 2.213, 23.468], [8.297, 2.252, 25.424], [8.3, 7.502, 25.429], [4.802, -0.187, 25.478], [7.501, -0.252, 13.497], [4.66, 3.58, 21.886], [9.791, 0.636, 14.783], [4.801, 3.624, 23.953], [1.301, 8.874, 23.956], [7.898, 4.188, 17.127], [3.477, 6.637, 20.444], [1.302, 2.251, 25.423], [8.3, -0.188, 25.483], [3.051, 2.214, 23.468], [6.715, 4.119, 19.737], [11.17, 7.939, 19.434], [4.802, 5.062, 25.481], [6.245, 6.86, 19.475], [10.05, 7.464, 23.472], [6.553, -0.512, 23.664], [3.054, 8.654, 21.055], [1.411, 3.332, 21.89], [6.55, 4.738, 23.665], [7.687, 2.573, 14.892], [8.3, 8.875, 23.958], [2.908, 3.649, 19.985], [3.052, 6.209, 25.052], [6.743, 7.928, 21.179], [11.709, 8.763, 21.84], [6.619, 2.778, 21.115], [10.05, -0.512, 23.669], [5.121, 1.633, 20.306], [6.552, 0.96, 25.052], [9.569, 8.481, 14.018], [10.051, 0.96, 25.053], [6.55, 6.21, 25.054], [8.299, 5.063, 25.478], [4.888, 8.636, 21.852], [2.672, 5.057, 21.324], [5.409, 7.788, 17.095], [1.302, -0.188, 25.479], [3.052, 0.961, 25.052], [5.898, -0.122, 17.531], [6.363, 9.411, 19.845], [3.25, 2.136, 21.218], [8.3, 3.625, 23.953], [11.415, 5.932, 21.39], [1.302, 3.625, 23.953], [9.567, 3.973, 19.615], [8.431, 8.719, 21.854], [8.002, 9.486, 16.185], [8.142, 5.245, 19.083], [3.054, 4.739, 23.662], [4.787, 0.026, 19.153], [4.797, 7.503, 25.424], [10.05, 2.214, 23.47], [10.002, 2.834, 21.15], [8.532, 6.562, 20.548], [10.217, 5.799, 17.896], [10.198, 3.363, 15.79], [8.718, 9.818, 14.605], [8.65, 1.563, 17.36], [2.638, 9.484, 16.095], [7.228, 6.318, 15.57], [10.72, 8.181, 16.665], [4.658, 2.67, 16.14], [11.078, 0.333, 17.528], [3.119, 4.73, 15.08], [8.539, 5.611, 14.779], [2.279, 3.415, 17.276], [3.298, 0.952, 17.86], [4.494, 5.022, 17.716], [5.946, 5.228, 15.478], [5.134, 9.432, 15.497], [3.673, 3.985, 16.523], [8.82, 9.284, 18.866], [8.287, 3.608, 21.937], [7.816, 6.784, 17.258], [2.093, 0.473, 16.7], [1.327, 3.52, 14.259], [11.246, 7.154, 17.873], [8.145, 1.567, 20.34], [3.688, 8.771, 19.097], [2.018, 1.521, 15.366], [2.386, 6.687, 17.563], [8.634, 2.899, 16.231], [10.792, 1.25, 20.238]]}, "run_times": ["melt and quench of 2 cells with the learned potential PET-MAD, 64 runs (174 atoms): 2,402 to 5,936 s each on 4 vCPUs (AMD EPYC, Intel Xeon).", "r²SCAN relaxation, 128 runs (174 atoms): 200 to 1,229 s each on 16 vCPUs (AMD EPYC, Intel Xeon).", "HSE06 single point, 3 runs (174 atoms): 1,116 to 1,695 s each on 16 vCPUs (Intel Xeon)."]}